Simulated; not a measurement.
{"formula": "Ag3CuS2", "space_group": "I4_1/amd", "property": "relaxed structure and ground state", "method": {"name": "r²SCAN+D3", "program": "dft", "in_general": "The crystal is relaxed with density functional theory in a plane-wave PAW code, using r²SCAN+D3, with spin. That is r²SCAN, a meta-GGA functional, with the D3(BJ) correction for dispersion forces. DFT starts from a learned potential's guess (PET-MAD or PET-OMat) where that lies near the starting structure, and from the starting structure too where the guess goes far. A few collinear magnetic orders are tried wherever a moment survives, and the relaxation keeps the starting symmetry unless such an order lowers it. All this is at 0 K, for perfectly ordered crystals, without zero-point energy, spin–orbit coupling or a Hubbard U. D3 adds an attraction between pairs of atoms, whose strength goes by their elements and their numbers of neighbours. It is used with Becke–Johnson damping and without its three-body term. D4 has one, but its pair terms differ too, since they depend on charges and have other fitted numbers. In the binding between layers, chains or molecules, that difference outweighed the triples in about half of 38 crystals that we compared. For some elements the pairs' strength can change abruptly with the number of neighbours, which put steps of up to 75 meV per atom in the energies of their measured crystals as we scaled the cells. Such steps turned up with Cr, Mn, Fe, Co, Ni, Ge, Mo, Tc, Ru, Pd, In, Sn, W, Re, Tl and Pb, though seldom with some of them."}, "values": {"volume_Å3_per_atom": 17.51, "density_g_per_cm3": 7.13, "formation_energy_eV_per_atom": -0.119, "band_gap_eV": 0.27, "least_direct_gap_eV": 0.33, "magnetic_order": "none"}, "structure": {"origin_choice": 2, "cell": {"a": 8.133, "c": 12.705}, "sites": [["Ag", "8c", 0, 0, 0], ["Ag", "16g", 0.3149, 0.5649, 0.875], ["Cu", "8e", 0, 0.25, 0.2283], ["S", "16h", 0, -0.0141, 0.2172]], "relaxed_in": "r²SCAN+D3", "starting_structure": "a measured one from the Crystallography Open Database", "before_relaxation": {"space_group": "I4_1/amd", "origin_choice": 2, "cell": {"a": 8.671, "c": 11.757}, "sites": [["Ag", "8c", 0, 0, 0], ["Ag", "16g", 0.3119, 0.5619, 0.875], ["Cu", "8e", 0, 0.25, 0.2153], ["S", "16h", 0, 0.001, 0.2125]]}}, "measured": ["Measured at an unlisted temperature: a = 8.671 Å and c = 11.757 Å (Baker et al., Australian Journal of Chemistry, 1992; COD 9012598). The relaxed volume is 4.9% smaller. In the measured cell, the relaxed fractional coordinates put every atom within 0.16 Å of its measured place. One Ag atom's 2 nearest Cu in the measured crystal lie at a mean of 2.97 Å, and in the relaxed one the same atoms lie at a mean of 2.83 Å. One Ag atom's 4 nearest Ag in the measured crystal lie at a mean of 3.13 Å, and in the relaxed one the same atoms lie at a mean of 3.20 Å. Either the calculation or the measurement may be at fault, since published coordinates are often much less sure than the cell."], "notes_on_the_results": {"notes": ["Relaxed Ag₃CuS₂: space group I4_1/amd, 24 atoms in the primitive cell, 17.51 Å³ per atom, 7.13 g/cm³", "Neighbours: Ag1 has 6 S (2 at 2.76 and 4 at 2.83 Å) and 4 Ag at 3.06 Å [AgS₆ octahedron, angles 80 to 100°]. Ag2 has 4 S (2 at 2.59 and 2 at 2.89 Å), 4 Cu (2 at 2.83 and 2 at 3.25 Å) and 6 Ag (2 at 3.01, 2 at 3.06 and 2 at 3.35 Å). Cu has 2 S at 2.15 Å (172° apart) and 8 Ag (4 at 2.83 and 4 at 3.25 Å). S has 1 Cu at 2.15 Å and 7 Ag at 2.59 to 2.89 Å. The shortest Cu–Cu distance is 3.73 Å.", "Formation energy: −0.119 eV per atom, from fcc Ag (space group Fm-3m), fcc Cu (space group Fm-3m) and orthorhombic S₈ (space group Fddd).", "Magnetism: no moments survive from a start with parallel spins.", "Band gap (r²SCAN+D3): 0.27 eV, indirect, from a point near k = (0, 0, 0.56) to Γ. At their nearest, the two edges' k-points lie 0.28 Å⁻¹ apart. The least direct gap is 0.33 eV, at Γ. Here k is in the reciprocal axes of the conventional cell."]}, "run_times": {"this_calculation": ["r²SCAN+D3 single point, 5 runs (24 atoms): from 10 s (3×3×3 k-mesh, light settings) to 63 s (128 k-points) on 4 vCPUs, summing to 2.3 min.", "r²SCAN+D3 relaxation, 2 runs (24 atoms, 75 k-points): 7 s (2 steps) and 14 s (9 steps) on 16 vCPUs (AMD EPYC).", "r²SCAN+D3 single point with band energies (24 atoms, 75 k-points, bands at 60 k-points): 14 s on 16 vCPUs (AMD EPYC).", "r²SCAN+D3 single point with band energies (24 atoms, 75 k-points, bands at 9 k-points): 26 s on 4 vCPUs (Intel Xeon).", "s-dftd3, D3 dispersion energies at several volumes (24 atoms): 2 s on 4 vCPUs (AMD EPYC).", "Together these used 20 vCPU-minutes."]}}